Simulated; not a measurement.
{"material": "amorphous Ge₃₁Sb₇Te₃₂Se₃₀", "nominal_atomic_percent": {"Ge": 31.0, "Sb": 7.0, "Se": 30.0, "Te": 32.0}, "how_its_cells_were_made": "A learned potential (a NEP) cooled 6 melts of about 100 atoms (starting temperature 1200 K) at 0.7 K/ps, under 0.3 GPa, and another, PET-MAD, annealed them. VASP, in r²SCAN+rVV10 without spin, then relaxed each glass's atoms and volume at 0 K. The melts were cooled under a load, which was chosen to bring six trial glasses near their measured densities. So fast a quench leaves more disorder than a real glass has, and the composition may really crystallise or unmix.", "cell": "Number 4 of 6. One cell's values scatter about the glass's.", "atoms_in_the_cell": {"Ge": 31, "Sb": 8, "Se": 30, "Te": 32}, "structure": {"method": "A learned potential's quench, last relaxed in r²SCAN+rVV10 by our DFT code.", "cubic_cell_side_angstrom": 14.78, "positions_angstrom": {"Ge": [[5.34, 9.49, 12.29], [12.07, 3.81, 13.68], [10.84, 3.88, 7.51], [9.66, 0.47, 2.18], [8.61, 4.87, 11.25], [8.32, 1.78, 8.98], [5.57, 8.76, 5.43], [11.83, 0.09, 1.08], [5.09, 2.03, 1.56], [14.59, 10.68, 8.85], [3.95, 5.54, 0.91], [2.98, 3.86, 9.7], [9.11, 8.07, 13.17], [0.08, 13.96, 3.13], [5.75, 10.93, 4.23], [13.71, 7.63, 3.41], [6.3, 6.65, 4.34], [4.64, 11.77, 11.42], [0.67, 12.02, 6.05], [6.42, 13.44, 9.47], [0.7, 11.09, 12.35], [2.22, 7.18, 3.74], [12.66, 9.26, 13.08], [13.78, 3.78, 7.49], [12.05, 11.09, 11.52], [4.0, 6.67, 12.31], [1.63, 1.08, 8.49], [11.79, 6.49, 10.64], [7.72, 10.98, 7.16], [5.13, 5.88, 7.76], [0.9, 3.97, 0.14]], "Sb": [[11.58, 0.46, 5.82], [9.83, 11.86, 0.18], [2.99, 13.22, 5.37], [9.25, 9.03, 3.94], [5.98, 9.22, 8.01], [1.54, 1.17, 0.67], [0.35, 1.01, 12.68], [5.87, 13.3, 1.51]], "Se": [[1.31, 9.74, 10.48], [7.26, 6.95, 7.89], [3.42, 8.66, 13.48], [4.42, 12.17, 9.06], [11.06, 4.26, 10.96], [0.74, 9.08, 2.99], [6.21, 13.52, 11.86], [1.62, 0.41, 4.48], [5.3, 4.25, 9.5], [6.25, 0.68, 8.29], [3.61, 3.69, 2.43], [13.33, 7.11, 12.37], [3.2, 8.76, 5.6], [1.04, 13.25, 1.13], [5.83, 7.51, 11.05], [6.32, 12.51, 5.94], [13.78, 12.28, 4.37], [4.68, 4.74, 13.53], [9.76, 10.29, 6.18], [8.36, 3.76, 7.68], [12.27, 12.56, 0.86], [7.36, 11.41, 2.54], [8.36, 14.29, 0.4], [13.35, 0.96, 2.73], [8.44, 12.28, 9.01], [0.27, 9.74, 6.72], [3.96, 0.94, 14.52], [10.83, 9.08, 14.64], [14.62, 9.91, 14.25], [13.84, 12.68, 11.7]], "Te": [[11.21, 3.09, 4.92], [13.44, 3.96, 1.65], [2.9, 1.63, 11.02], [3.53, 11.7, 3.02], [11.98, 9.58, 3.75], [5.7, 7.25, 1.84], [14.58, 3.78, 12.45], [8.11, 2.17, 11.56], [8.76, 5.66, 13.93], [7.25, 9.78, 14.01], [0.03, 13.19, 8.33], [12.08, 10.18, 9.1], [10.59, 0.59, 8.53], [2.01, 6.14, 10.63], [9.64, 13.81, 4.33], [5.79, 0.47, 3.53], [1.93, 3.68, 7.31], [13.33, 6.51, 8.48], [9.02, 2.99, 2.47], [4.8, 4.8, 5.41], [0.09, 6.08, 5.12], [10.97, 6.54, 6.87], [1.56, 6.48, 0.51], [7.17, 2.91, 0.33], [12.09, 1.05, 13.44], [9.73, 8.19, 10.63], [8.95, 6.27, 4.45], [12.42, 6.5, 1.48], [2.93, 7.43, 8.08], [13.92, 1.78, 9.24], [2.76, 12.49, 13.09], [9.88, 12.29, 12.16]]}}, "density": {"method": "The volume that VASP's r²SCAN+rVV10 gave after the learned potential's quench.", "known_error": "It was about 4% under the measured density in 32 chalcogenide glasses and films.", "g_per_cm3": 4.98}, "thermal_conductivity": {"method": "Calculated by the harmonic theory of Allen and Feldman, in r²SCAN+rVV10 without spin, by our plane-wave PAW DFT code. That relaxed the cell's atoms again at its volume, to 0.003 eV/Å, and found its force constants by perturbation theory, at 300 eV and Γ. They were interpolated to 4×4×4 wavevectors, with the long-ranged forces of the Born charges. A mode's diffusivity sums its couplings to the others by the heat flux, and we gave that sum's delta function a Gaussian's standard deviation of 0.33 meV, which is four spacings of the lower half of the modes. The modes have Bose–Einstein statistics, and the structure is frozen at every temperature. Anharmonicity, the long free paths of sound waves, any electrons' heat and a film's interfaces are left out.", "known_error": "It usually reads low, and it failed its check on changes. For about 35 chalcogenide glasses and films at room temperature, it gave a median of about 0.75 of the measured value, and 0.6 to 1.15 for eight in ten. Most bulk selenides read about 0.7, as did Ge₂Sb₂Te₅, the best-measured film, while one laboratory's films and two Te-rich glasses mostly read high. It followed the changes among bulk Ge–Ga–Se glasses, but among like tellurides it did worse than assuming none. Other temperatures are unchecked, and many such glasses soften or crystallise below 600 K.", "at_300_k_w_per_m_k": 0.146, "along_x_y_and_z_at_300_k_w_per_m_k": [0.149, 0.154, 0.136], "by_temperature_w_per_m_k": {"100 K": 0.135, "150 K": 0.142, "200 K": 0.144, "250 K": 0.146, "300 K": 0.146, "400 K": 0.147, "500 K": 0.148, "600 K": 0.148}}, "dielectric_response": {"method": "Perturbation theory in r²SCAN+rVV10 by our DFT code, on one shifted k-point, with the ions' part from the harmonic modes at Γ. One soft mode can dominate that part in a cell.", "known_error": "These weren't checked against measurements, and defect levels in a quenched cell's gap can inflate them. In 99 chalcogenide cells the electronic constant was a median 6% above that of a method in VASP, and the static one 9%. In this cell, the program warned that the k-points may be too few for this response.", "electronic_dielectric_constant": 11.2, "static_dielectric_constant": 19.5, "mean_born_charges_e": {"Ge": 2.17, "Sb": 2.3, "Se": -1.74, "Te": -1.05}}, "run_times": ["r²SCAN+rVV10 relaxation, perturbation theory with a field and Allen–Feldman sums in our DFT code (101 atoms): 2,734 s on 16 vCPUs (AMD EPYC)."]}